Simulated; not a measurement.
{"formula": "CaCu3Al5", "space_group": "Cmcm", "property": "orbital make-up of the electronic states", "method": {"name": "r²SCAN, with Löwdin's projections of the states", "program": "our DFT code", "known_error": "In our tests on 61 crystals, our DFT code and VASP agreed within 0.05 eV on a centre and 1 point on a share nine times in ten, but another choice of orbitals often changes a share by 10 to 60% of itself, and typically moves a centre by 0.1 eV, or by 0.3 for an early metal's d and 0.7 for a metal's p."}, "notes": ["Our DFT code projects the states on free atoms' orbitals, made orthogonal by Löwdin's method, and our own script averages over energy, so counts and shares are approximate.", "A shell's centre is the mean energy of the middle 80% of its filled states, over all its element's atoms, and its marks are the means around their 10% and 90% points. Its count includes its share of the bonds, so a formally empty shell has one too.", "Energies are from the Fermi level, and states are counted down to −12 eV, or −17 for Al 3p. A shell may have gaps between its marks, so its centre is a mean and needn't be a level. Weight in a distant band can pull a mark far out, and the centre too.", "Densities of states are of both spins, and are converged to about 5%, except beside narrow peaks and in dips. Those at the Fermi level are averaged over about 0.1 eV, so beside a steep edge they take in its tail.", "The rest of the states lies in shells that aren't named, such as most elements' outer s, or in no orbital, as between the atoms. Most metals' empty p shells aren't projected on, so their neighbours' counts and shares take in part of that weight.", "The empty d shell of Ca is projected on for the shares, and not for the counts.", "The d shell of Ca is wide enough to take in part of the neighbours' states, so its weight at the Fermi level can be too high."], "structure": {"cell": {"a": 3.932, "b": 12.456, "c": 12.622}, "sites": [["Ca", "4c", 0, 0.1549, 0.25], ["Cu", "4c", 0, 0.8671, 0.25], ["Cu", "8f", 0, 0.3908, 0.542], ["Al", "4a", 0, 0, 0], ["Al", "8f", 0, 0.2006, 0.5655], ["Al", "8f", 0, 0.4404, 0.149]], "relaxed_in": "r²SCAN", "starting_structure": "a calculated one from the Alexandria database"}, "values": {"filled_shells": {"Cu 3d": {"electrons_per_atom": 9.7, "centre_eV": -3.94, "lower_mark_eV": -4.8, "upper_mark_eV": -3.0}, "Al 3p": {"electrons_per_atom": 2.5, "centre_eV": -3.58, "lower_mark_eV": -7.8, "upper_mark_eV": -0.7}}, "states_at_the_fermi_level_per_eV_per_atom": 0.3, "mean_states_per_eV_per_atom_in_ranges_from_the_fermi_level": {"−1.5 to 0 eV": 0.35, "−0.3 to 0 eV": 0.34, "0 to 0.3 eV": 0.25, "0 to 1.5 eV": 0.25}, "shares_at_the_fermi_level_percent": {"Al 3p": 55, "Ca 3d": 13, "Cu 3d": 8, "the rest": 24}, "states_at_the_fermi_level_per_eV_per_atom_of_its_element": {"Ca 3d": 0.35, "Cu 3d": 0.072, "Al 3p": 0.3}}, "ground_state": {"method": "r²SCAN", "program": "our DFT code", "energy_above_hull_meV_per_atom": 75, "magnetic_order": "none"}, "notes_on_the_results": {"notes": ["Within 1.5 eV of the Fermi level the density of states, per eV and atom and averaged over about 0.1 eV, is highest (0.43) at the lower end of that range. Within 1.5 eV of the Fermi level it is lowest (0.18) at +0.55 eV."]}, "run_times": {"this_property": ["Our DFT code, r²SCAN single point with density of states, 2 runs (18 atoms, 300 k-points, 1,944-point k-mesh for the density of states): 54 s to 1.7 min each on 16 vCPUs.", "Of these, the runs added for the analysis of the shells (methods run: r²SCAN) used 27 vCPU-minutes.", "Of these, the runs added for the analysis of the Fermi level (methods run: r²SCAN) used 14 vCPU-minutes.", "A calculation may also rest on runs that weren't added for it."]}}